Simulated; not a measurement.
{"material": "amorphous SiO₂/largely crystalline HfO₂ with an oxide layer of 75% Ba and 25% Ca", "family": "dipole layers between amorphous silica and largely crystalline hafnia", "design": {"dopant": "Ca", "codopant": "Ba", "share": 75}, "added_cations_1e14_per_cm2": {"Ba": 5.44, "Ca": 1.81}, "method": "Learned potentials made this structure. NEP89 quenched the two films, and PET-MAD relaxed them, and then, with every mass set to 25 u, melted the middle of the stack at 5000 K, held it at 3200 K for 4.5 ps, cooled it to 1400 K in 9 ps and then to 100 K, and relaxed it. r²SCAN at 500 eV (PAW, Γ point, dipole correction) then relaxed it for up to 12 steps, towards 0.12 eV/Å. Atoms tagged 0 stayed where the potentials put them, and those tagged 2 moved as one body. The undoped stacks' and crystalline oxides' values were calculated beforehand in the DFT code, with the same PAW files. A threshold shift is the vacuum step of a blank, which is the same stack with a layer of HfO₂, less this stack's.", "check_against_measurements": "This method missed its check: for six elements, differences between mean shifts were 0.32 V off, where 0.25 was allowed and predicting no change gives 0.44. That supports a large change's direction, and not its size. The other quantities are unchecked. No measured shift was compared for Ba. No measured shift was compared for Ca.", "limits": "There is no silicon channel, gate metal or fixed charge, and the layer was put at the interface by hand. The potentials have no explicit long-range electrostatics. PET-MAD's energies favour large dipoles more than r²SCAN's do, so it probably exaggerates differences between layers. The slab's free faces can set its gap. The melt's height is fixed by an assumed volume for each oxide, which the added thickness mostly repeats.", "note": "This is one small glass. Its step scatters from glass to glass by 0.6 to 1.2 V, depending on the layer, so only the mean of many is a prediction. A state's shares are as the DFT code divides it among the atoms, and another division would give other shares.", "zero_of_the_shifts": "The blank only adds HfO₂ to HfO₂, which should shift nothing, yet its vacuum step lies 0.26 ± 0.05 V from that of the stack with no layer, for an unknown cause. So the zero of these shifts is unsure by about that much, and those from the blank were mostly more negative than the measured ones.", "threshold_shift_of_all_cells_V": {"mean": -1.33, "standard_error": 0.085, "cells": 128, "mean_from_the_stack_with_no_layer": -1.065}, "r2SCAN": {"vacuum_step_hafnia_less_silica_eV": 0.55, "slab_gap_eV": 2.14, "highest_filled_state_shares": {"Si": 0.0, "O": 0.89, "Hf": 0.0, "Ba": 0.07, "Ca": 0.03}, "lowest_empty_state_shares": {"Si": 0.49, "O": 0.51, "Hf": 0.0, "Ba": 0.0, "Ca": 0.0}, "threshold_shift_V": -2.176, "largest_force_left_eV_per_angstrom": 0.096, "dopants": {"Ba": {"effective_coordination_number": 6.31, "oxygen_bond_angstrom": 2.733, "share_of_its_oxygens_on_Si": 0.57, "share_of_its_oxygens_on_Hf": 0.57}, "Ca": {"effective_coordination_number": 4.39, "oxygen_bond_angstrom": 2.286, "share_of_its_oxygens_on_Si": 0.62, "share_of_its_oxygens_on_Hf": 0.38}}, "Si_O_Si_bridges": 41, "oxygens_on_one_Si": 13, "O_O_bonds": 0}, "structure_from_the_learned_potentials": {"cell_angstrom": [10.5, 10.5, 29.0], "elements": "Si Si O O Si O O Si O Si Si Si O O O O Si Si O O O O Si O O O O O Si O Si O O O O O Si O Si O Si O O O O O O O O O Si O Si Si Si Si O Si O O O O O Si Si O O O O O O Si O O O O O O Hf O O O O O Hf O O Hf O Hf O O Hf O O O Hf Hf O Hf Hf O O Hf O O O O Hf Hf O Hf Hf Hf O O O O Hf O O O O O O O Hf O Hf Hf O O Hf O O O O Hf Hf Hf O Hf O O Ba O O Ba O Ba O Ca Ca O O Ba O O Ba Ba", "tags": "1001111011100101110100101010010110101001110001111110100011100001001110101122122121122222211111211212222112122221212111122211111121222121212111221111111111111111", "positions_angstrom": [[8.05, 4.334, 13.274], [10.06, 7.42, 6.208], [2.42, 7.739, 7.346], [3.548, 7.916, 9.611], [0.18, 9.035, 14.505], [0.585, 3.574, 9.294], [6.142, 5.591, 10.019], [6.4, 3.985, 6.754], [5.928, 10.432, 10.877], [1.398, 1.792, 11.823], [8.649, 1.75, 11.747], [7.18, 6.887, 5.901], [9.618, 8.591, 7.259], [6.596, 8.072, 16.161], [2.889, 2.609, 8.27], [0.686, 9.49, 10.013], [1.006, 4.429, 10.601], [7.405, 5.284, 9.17], [6.654, 5.325, 5.811], [10.302, 5.035, 11.478], [2.307, 5.9, 5.55], [6.117, 7.909, 5.171], [4.946, 4.947, 11.03], [0.992, 3.598, 6.744], [4.108, 4.153, 9.904], [8.722, 7.001, 5.342], [9.734, 7.669, 11.348], [6.251, 1.048, 8.318], [8.091, 9.01, 7.624], [7.992, 5.845, 12.398], [3.432, 8.661, 8.196], [2.092, 1.022, 10.53], [2.042, 1.535, 13.243], [0.709, 1.144, 8.191], [8.278, 3.332, 11.984], [4.889, 4.062, 7.323], [9.175, 6.15, 11.326], [2.571, 5.163, 8.024], [4.986, 8.916, 5.796], [1.948, 7.884, 11.624], [1.572, 0.169, 9.234], [0.372, 9.435, 12.864], [0.806, 8.001, 5.303], [0.138, 6.085, 6.968], [6.625, 2.439, 6.173], [9.398, 4.558, 14.172], [8.066, 1.369, 10.267], [1.764, 5.891, 14.151], [10.29, 1.66, 11.675], [8.714, 5.922, 9.726], [2.818, 6.931, 10.642], [2.778, 10.134, 8.189], [0.528, 8.685, 11.443], [1.266, 2.675, 8.079], [3.678, 4.028, 8.39], [6.469, 0.862, 6.693], [1.81, 5.776, 10.218], [5.486, 6.826, 16.198], [5.34, 4.058, 12.22], [7.447, 4.266, 7.953], [7.717, 10.283, 6.637], [4.834, 8.659, 7.402], [3.55, 8.438, 5.109], [6.908, 0.324, 9.708], [1.484, 5.181, 6.799], [7.299, 7.582, 7.387], [1.794, 3.428, 11.599], [7.767, 9.499, 9.12], [8.046, 0.887, 12.954], [5.354, 0.035, 5.768], [4.049, 6.266, 11.472], [2.321, 7.546, 5.731], [2.49, 4.514, 20.22], [4.92, 1.142, 19.915], [3.727, 4.456, 23.84], [6.172, 7.95, 23.888], [7.676, 1.275, 20.231], [6.492, 6.198, 22.076], [7.609, 0.95, 22.355], [3.603, 9.822, 17.699], [3.771, 6.195, 21.879], [1.652, 8.805, 15.228], [2.597, 8.177, 20.158], [9.026, 9.698, 21.879], [7.609, 4.449, 22.362], [8.98, 7.95, 23.836], [3.726, 0.951, 23.831], [2.36, 7.947, 22.357], [6.167, 0.946, 23.88], [1.44, 4.531, 18.046], [2.464, 0.478, 20.189], [10.303, 1.035, 19.56], [0.801, 9.869, 19.848], [0.521, 6.784, 16.91], [8.974, 0.952, 23.832], [5.326, 2.838, 18.085], [2.098, 8.052, 17.134], [10.274, 6.198, 23.464], [5.092, 7.567, 19.578], [2.36, 4.449, 22.362], [5.025, 9.696, 23.459], [6.491, 2.7, 22.073], [1.246, 9.699, 22.077], [0.163, 5.815, 15.158], [8.246, 2.45, 17.982], [6.171, 4.445, 23.891], [5.057, 9.837, 14.537], [9.019, 2.703, 21.879], [5.023, 6.197, 23.467], [2.357, 0.95, 22.36], [3.77, 2.706, 21.881], [9.433, 6.286, 19.847], [7.612, 7.948, 22.361], [4.015, 2.985, 19.626], [1.241, 6.198, 22.07], [0.997, 9.508, 17.895], [7.711, 7.514, 20.263], [9.815, 7.641, 14.494], [6.548, 1.333, 18.527], [8.978, 4.456, 23.837], [3.773, 9.696, 21.875], [1.24, 2.699, 22.07], [6.058, 9.815, 18.548], [4.097, 7.744, 16.378], [2.651, 6.182, 18.049], [2.565, 2.926, 18.197], [9.139, 2.635, 19.723], [10.38, 7.992, 19.768], [10.273, 9.697, 23.466], [6.591, 6.069, 19.304], [0.922, 7.946, 23.887], [0.916, 0.95, 23.889], [5.022, 2.698, 23.466], [5.004, 4.809, 19.837], [0.921, 4.446, 23.887], [7.83, 4.582, 20.242], [3.73, 7.949, 23.83], [4.269, 9.719, 19.692], [10.271, 2.699, 23.464], [3.57, 6.31, 19.836], [3.901, 2.704, 15.107], [5.343, 9.672, 16.5], [6.496, 9.697, 22.068], [9.02, 6.2, 21.879], [3.616, 7.745, 13.766], [5.322, 6.035, 14.832], [5.761, 5.818, 17.414], [7.475, 8.977, 13.47], [0.825, 4.064, 16.199], [2.237, 1.219, 16.244], [8.339, 6.28, 18.198], [5.501, 3.874, 15.989], [2.509, 3.791, 13.923], [7.042, 3.641, 14.3], [10.363, 4.426, 19.264], [8.811, 2.034, 15.495], [6.652, 0.713, 16.493], [9.84, 10.166, 15.253], [5.187, 1.574, 13.021], [8.771, 8.765, 17.607]]}, "structure_after_r2SCAN": {"cell_angstrom": [10.5, 10.5, 29.0], "elements": "Si Si O O Si O O Si O Si Si Si O O O O Si Si O O O O Si O O O O O Si O Si O O O O O Si O Si O Si O O O O O O O O O Si O Si Si Si Si O Si O O O O O Si Si O O O O O O Si O O O O O O Hf O O O O O Hf O O Hf O Hf O O Hf O O O Hf Hf O Hf Hf O O Hf O O O O Hf Hf O Hf Hf Hf O O O O Hf O O O O O O O Hf O Hf Hf O O Hf O O O O Hf Hf Hf O Hf O O Ba O O Ba O Ba O Ca Ca O O Ba O O Ba Ba", "tags": "1001111011100101110100101010010110101001110001111110100011100001001110101122122121122222211111211212222112122221212111122211111121222121212111221111111111111111", "positions_angstrom": [[8.378, 4.412, 13.189], [10.06, 7.42, 6.208], [2.42, 7.739, 7.346], [3.609, 7.933, 9.595], [0.498, 9.037, 14.413], [0.614, 3.619, 9.272], [6.352, 5.146, 10.349], [6.4, 3.985, 6.754], [5.983, 10.489, 10.863], [1.511, 1.836, 11.791], [8.794, 1.822, 11.622], [7.18, 6.887, 5.901], [9.618, 8.591, 7.259], [7.102, 8.358, 16.123], [2.889, 2.609, 8.27], [0.768, 9.497, 9.97], [1.12, 4.452, 10.568], [7.53, 4.987, 9.361], [6.654, 5.325, 5.811], [10.442, 5.107, 11.42], [2.307, 5.9, 5.55], [6.117, 7.909, 5.171], [4.911, 4.842, 11.124], [0.992, 3.598, 6.744], [4.154, 4.165, 9.878], [8.722, 7.001, 5.342], [9.855, 7.733, 11.252], [6.251, 1.048, 8.318], [8.091, 9.01, 7.624], [8.21, 5.928, 12.402], [3.432, 8.661, 8.196], [2.189, 1.027, 10.509], [2.075, 1.604, 13.243], [0.709, 1.144, 8.191], [8.404, 3.429, 11.819], [4.889, 4.062, 7.323], [9.32, 6.218, 11.263], [2.571, 5.163, 8.024], [4.986, 8.916, 5.796], [2.059, 7.897, 11.622], [1.615, 0.199, 9.231], [0.516, 9.541, 12.778], [0.806, 8.001, 5.303], [0.138, 6.085, 6.968], [6.625, 2.439, 6.173], [9.781, 4.541, 14.001], [8.12, 1.442, 10.173], [2.242, 5.854, 13.995], [10.418, 1.755, 11.495], [8.746, 5.907, 9.714], [2.932, 6.944, 10.653], [2.778, 10.134, 8.189], [0.661, 8.72, 11.407], [1.266, 2.675, 8.079], [3.678, 4.028, 8.39], [6.469, 0.862, 6.693], [1.956, 5.784, 10.202], [6.02, 7.1, 16.009], [4.915, 3.976, 12.397], [7.447, 4.266, 7.953], [7.717, 10.283, 6.637], [4.834, 8.659, 7.402], [3.55, 8.438, 5.109], [6.954, 0.356, 9.694], [1.484, 5.181, 6.799], [7.299, 7.582, 7.387], [1.933, 3.444, 11.514], [7.803, 9.527, 9.112], [8.286, 0.953, 12.853], [5.354, 0.035, 5.768], [4.227, 6.309, 11.395], [2.321, 7.546, 5.731], [3.062, 4.798, 20.032], [5.462, 1.428, 19.704], [4.323, 4.732, 23.648], [6.768, 8.226, 23.696], [8.239, 1.539, 20.035], [7.088, 6.475, 21.884], [8.204, 1.227, 22.163], [4.105, 10.035, 17.537], [4.367, 6.471, 21.687], [2.013, 8.919, 15.049], [3.165, 8.457, 19.982], [9.621, 9.974, 21.687], [8.205, 4.726, 22.17], [9.575, 8.227, 23.644], [4.322, 1.227, 23.639], [2.956, 8.224, 22.165], [6.763, 1.222, 23.688], [1.976, 4.801, 17.861], [3.025, 0.722, 19.975], [10.886, 1.246, 19.35], [1.383, 10.068, 19.685], [1.132, 6.764, 16.711], [9.569, 1.229, 23.64], [5.949, 3.193, 17.959], [2.585, 8.198, 16.946], [10.869, 6.474, 23.272], [5.661, 7.832, 19.325], [2.956, 4.726, 22.17], [5.621, 9.972, 23.267], [7.086, 2.977, 21.881], [1.841, 9.975, 21.885], [0.642, 5.774, 14.997], [8.85, 2.614, 17.772], [6.767, 4.722, 23.699], [5.532, 9.894, 14.392], [9.615, 2.98, 21.687], [5.618, 6.473, 23.275], [2.953, 1.226, 22.168], [4.366, 2.982, 21.689], [9.996, 6.487, 19.654], [8.208, 8.224, 22.169], [4.59, 3.294, 19.458], [1.837, 6.474, 21.878], [1.51, 9.664, 17.72], [8.284, 7.767, 20.049], [10.29, 7.569, 14.311], [7.086, 1.629, 18.339], [9.573, 4.732, 23.645], [4.369, 9.972, 21.683], [1.836, 2.975, 21.878], [6.602, 10.103, 18.366], [4.576, 7.934, 16.186], [3.23, 6.424, 17.889], [3.183, 3.247, 17.999], [9.729, 2.85, 19.525], [10.973, 8.182, 19.617], [10.868, 9.974, 23.274], [7.157, 6.321, 19.073], [1.518, 8.222, 23.695], [1.512, 1.226, 23.697], [5.618, 2.975, 23.274], [5.578, 5.108, 19.67], [1.516, 4.722, 23.695], [8.411, 4.859, 20.035], [4.325, 8.225, 23.638], [4.815, 9.995, 19.52], [10.867, 2.975, 23.272], [4.142, 6.596, 19.661], [4.304, 2.7, 15.081], [5.806, 9.941, 16.363], [7.092, 9.973, 21.876], [9.615, 6.477, 21.687], [4.026, 7.928, 13.611], [5.987, 6.465, 14.55], [6.279, 6.027, 17.169], [7.88, 8.865, 13.552], [1.242, 4.088, 16.107], [2.534, 1.435, 16.289], [8.906, 6.55, 17.99], [5.868, 4.043, 15.869], [3.019, 3.76, 13.72], [7.341, 3.735, 14.176], [10.932, 4.635, 19.102], [9.272, 2.091, 15.299], [7.025, 1.044, 16.283], [10.041, 10.052, 15.189], [5.665, 1.574, 13.099], [9.147, 9.126, 17.72]]}, "run_times": ["melt and quench of 2 cells with the learned potential PET-MAD, 64 runs (160 atoms): 2,040 to 4,809 s each on 4 vCPUs (AMD EPYC, Intel Xeon).", "r²SCAN relaxation, 128 runs (160 atoms): 93 to 1,182 s each on 16 vCPUs (AMD EPYC, Intel Xeon).", "HSE06 single point, 4 runs (160 atoms): 399 to 710 s each on 16 vCPUs (AMD EPYC, Intel Xeon)."]}